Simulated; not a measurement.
{"formula": "FrAmSe2", "space_group": "R-3m", "property": "magnetic ground state among collinear orders", "method": {"name": "r²SCAN+rVV10", "program": "dft", "known_error": "On compounds of Ce, Yb and the actinides in our tests, it told rightly whether a magnet has a net moment or is an antiferromagnet in 29 of 41, and gave moments to 30 of 43 that have no magnetic order."}, "notes": ["The moments are spins alone, and a site's is that within a sphere whose radius is about 0.4 of its atom's shortest bond.", "The values with spin–orbit coupling rest on a further run, with no atom moved and the spins started along c. All the others leave it out.", "The polarisation is averaged over about 0.1 eV.", "Nearly all the compounds of Am and Fr from which the hull is built are copies of like elements' compounds, so a missing competing phase is likelier than usual.", "A partly filled 5f shell has several states in r²SCAN, and a calculation can end in one that is up to 0.1 eV per atom above the lowest, with another gap and another ranking of the magnetic orders. In our tests, r²SCAN's volumes for metals with moments on americium ran from 4 to 15% too large. In our tests against measurement, r²SCAN bound trivalent americium too weakly, by about 0.8 eV for each Am atom, and tetravalent by 0.4. So it can make americium divalent where it really isn't.", "The moments on americium are the spins alone, without the orbital moment. In trivalent americium, the usual kind, the orbital moment cancels the spin, so americium may really have no moment.", "r²SCAN+rVV10 can give a metal moments that are too large, or that the real one lacks, and can choose the wrong order."], "caution": "Some of these results are doubtful; see the notes after them.", "values": {"magnetic_order": "ferromagnetic", "kind_of_order_is_decided_in_this_method": false, "net_moment_μB_per_formula_unit": 6.0, "magnetisation_T": 0.51, "site_moments_μB": {"Am": 6.02, "Se": -0.14}, "spin_polarisation_at_fermi_level_percent": 100, "whole_band_gap_of_the_insulating_spin_eV": 2.88, "with_spin_orbit": {"sizes_of_spin_moments_μB": {"Am": 5.8}, "net_spin_moment_μB_per_formula_unit": 5.85}, "without_it_on_the_same_k_points": {"sizes_of_spin_moments_μB": {"Am": 6.02}, "net_spin_moment_μB_per_formula_unit": 6.0}, "list_of_orders": [{"order": "parallel spins", "energy_meV_per_magnetic_atom": 0}, {"order": "spins opposed in none of the Am–Am pairs at 4.36 Å and all at 8.75 Å", "energy_meV_per_magnetic_atom": 0.5}, {"order": "spins opposed in 1/3 of the Am–Am pairs at 4.36 Å and 1/6 at 8.75 Å", "energy_meV_per_magnetic_atom": 37}, {"order": "spins opposed in 2/3 of the Am–Am pairs at 4.36 Å and 1/3 at 8.75 Å", "energy_meV_per_magnetic_atom": 57}]}, "structure": {"cell": {"a": 4.357, "c": 25.153}, "sites": [["Fr", "3a", 0, 0, 0], ["Am", "3b", 0, 0, 0.5], ["Se", "6c", 0, 0, 0.2272]], "relaxed_in": "r²SCAN+rVV10", "starting_structure": "a guess, made by putting other elements into another crystal's structure, with its cell estimated from like compounds, by learned potentials and a fit to DFT's volumes"}, "ground_state": {"method": "r²SCAN+rVV10", "program": "dft", "energy_above_hull_meV_per_atom": 0}, "notes_on_the_results": {"notes": ["By their coarse meshes of k-points, the list's energies can be several meV off.", "The magnetic order is undecided, since the lowest states are too close to rank with confidence. One of them has opposed spins and no net moment, and the values are for another.", "This is the lowest state found from nine collinear starts. The list's distances and energies, per Am, are from rougher runs with fewer k-points, on the structure relaxed from parallel spins. With the full k-points, and relaxed only where that promised a gain, the best other state lies 0.5 meV per Am higher. The list leaves out further states, from +57 up.", "It is a half-metal, with its gap in the minority spin. DFT can miss strong correlation in the 5f bands of americium, so the real states at the Fermi level may be quite different."]}}